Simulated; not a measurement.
{"series": "the reactions of one bond (at Hf87–O132, one of the stack's own Hf–O bonds) in a stack of amorphous HfO₂ on monolayer WSe₂, by the reagent", "what_changes": "the reagent", "about": "These values are gathered from the members' own records, and the series may have further members that aren't given here. A pair of members is compared in the methods that have both. The methods disagree on it if two put it in opposite orders, each by more than any stated margin, and it's otherwise too close to tell if one is within that margin. Signs are counted likewise. A percentage is null where the mean size is within the margin. Agreement between methods doesn't show that they're right.", "quantities": [{"quantity": "the barrier from the start, in eV", "methods_and_checks": ["Plane-wave PAW DFT, with waves that fade out about a cutoff of 510 eV and end at 561, the one k-point (¼, ¼, ¼) and 0.01 eV of Gaussian smearing. A learned potential proposed each route, and r²SCAN and HSE06 each relaxed its ends and its elastic band, unless a member's note says otherwise. The other hybrids are single points on HSE06's path, and the other functionals on r²SCAN's. Each member has its own lowest route, so the partner atoms can differ, as well as what the series changes. A route has a start and an end. Each is this route's own local minimum, with the reactants or the products side by side, and their lowest form can lie well under it. In this stack r²SCAN has rVV10 and HSE06 has D3(BJ), and the others have no dispersion. Against 10 measured activation energies of H₂'s reaction with dangling bonds and of the H's loss, with zero-point terms, HSE06 was 0.35 eV off on average (16% of their size). That missed our marks, but beat predicting no change between like cases. The others' mean misses were: HISS 0.36 eV (17%), r²SCAN 0.39 eV (18%). At the Si and Ge of a channel, its barriers counted from H₂ in the gas were on average 0.33 eV too low (21%), and its energies to free an H atom 0.48 eV too high (18%). Some of the measured barriers count from H₂ dissolved in the oxide, which could move that first error by 0.1 eV (6%) either way. Those are all in Si, SiGe, SiC or SiO₂, and no other material's, passivant's or step's energy was checked."], "members": [{"member": "HF", "note": "The step is Hf–O + HF → Hf–F + H–O. The two paths differ in whether Hf65–O178 changes, so some of the functionals' spread may come from that.", "HSE06": 1.05, "HISS": 1.09, "r²SCAN": 1.07, "RPBE": 1.12}, {"member": "H₂O", "note": "The step is Hf–O + H₂O → Hf–OH + H–O. In HSE06 and r²SCAN the end lies under 0.03 eV below the top, and so is hardly a minimum. In r²SCAN another route's end, with the products placed otherwise, lies 0.78 eV under this one's, so the barrier from there is that much higher.", "HSE06": 1.03, "HISS": 1.08, "r²SCAN": 1.03, "RPBE": 1.01}], "agreement": {"margin": 0.05, "all methods": {"on_each_member's_sign": {"agree": 2, "disagree": 0}, "on_each_pair's_order": {"agree": 0, "disagree": 0, "too_close_to_tell": 1}}, "HISS against HSE06": {"on_each_member's_sign": {"agree": 2, "disagree": 0}, "on_each_pair's_order": {"agree": 0, "disagree": 0, "too_close_to_tell": 1}, "mean_difference": 0.045, "mean_absolute_difference_as_percent_of_the_mean_size": 4.3, "mean_absolute_difference_in_changes_between_members_as_percent_of_their_mean_size": null}, "r²SCAN against HSE06": {"on_each_member's_sign": {"agree": 2, "disagree": 0}, "on_each_pair's_order": {"agree": 0, "disagree": 0, "too_close_to_tell": 1}, "mean_difference": 0.01, "mean_absolute_difference_as_percent_of_the_mean_size": 1.0, "mean_absolute_difference_in_changes_between_members_as_percent_of_their_mean_size": null}, "RPBE against HSE06": {"on_each_member's_sign": {"agree": 2, "disagree": 0}, "on_each_pair's_order": {"agree": 0, "disagree": 0, "too_close_to_tell": 1}, "mean_difference": 0.025, "mean_absolute_difference_as_percent_of_the_mean_size": 4.3, "mean_absolute_difference_in_changes_between_members_as_percent_of_their_mean_size": null}}}, {"quantity": "the reverse barrier, in eV", "methods_and_checks": ["Plane-wave PAW DFT, with waves that fade out about a cutoff of 510 eV and end at 561, the one k-point (¼, ¼, ¼) and 0.01 eV of Gaussian smearing. A learned potential proposed each route, and r²SCAN and HSE06 each relaxed its ends and its elastic band, unless a member's note says otherwise. The other hybrids are single points on HSE06's path, and the other functionals on r²SCAN's. Each member has its own lowest route, so the partner atoms can differ, as well as what the series changes. A route has a start and an end. Each is this route's own local minimum, with the reactants or the products side by side, and their lowest form can lie well under it. In this stack r²SCAN has rVV10 and HSE06 has D3(BJ), and the others have no dispersion. Against 10 measured activation energies of H₂'s reaction with dangling bonds and of the H's loss, with zero-point terms, HSE06 was 0.35 eV off on average (16% of their size). That missed our marks, but beat predicting no change between like cases. The others' mean misses were: HISS 0.36 eV (17%), r²SCAN 0.39 eV (18%). At the Si and Ge of a channel, its barriers counted from H₂ in the gas were on average 0.33 eV too low (21%), and its energies to free an H atom 0.48 eV too high (18%). Some of the measured barriers count from H₂ dissolved in the oxide, which could move that first error by 0.1 eV (6%) either way. Those are all in Si, SiGe, SiC or SiO₂, and no other material's, passivant's or step's energy was checked."], "members": [{"member": "HF", "note": "The step is Hf–O + HF → Hf–F + H–O. The two paths differ in whether Hf65–O178 changes, so some of the functionals' spread may come from that.", "HSE06": 1.26, "HISS": 1.39, "r²SCAN": 1.41, "RPBE": 1.16}, {"member": "H₂O", "note": "The step is Hf–O + H₂O → Hf–OH + H–O. In HSE06 and r²SCAN the end lies under 0.03 eV below the top, and so is hardly a minimum. In r²SCAN another route's end, with the products placed otherwise, lies 0.78 eV under this one's, so the barrier from there is that much higher.", "HSE06": 0.02, "HISS": 0.05, "r²SCAN": 0.03, "RPBE": 0.04}], "agreement": {"margin": 0.05, "all methods": {"on_each_member's_sign": {"agree": 1, "disagree": 0, "too_close_to_tell": 1}, "on_each_pair's_order": {"agree": 1, "disagree": 0}}, "HISS against HSE06": {"on_each_member's_sign": {"agree": 1, "disagree": 0, "too_close_to_tell": 1}, "on_each_pair's_order": {"agree": 1, "disagree": 0}, "mean_difference": 0.08, "mean_absolute_difference_as_percent_of_the_mean_size": 12.5, "mean_absolute_difference_in_changes_between_members_as_percent_of_their_mean_size": 8.1}, "r²SCAN against HSE06": {"on_each_member's_sign": {"agree": 1, "disagree": 0, "too_close_to_tell": 1}, "on_each_pair's_order": {"agree": 1, "disagree": 0}, "mean_difference": 0.08, "mean_absolute_difference_as_percent_of_the_mean_size": 12.5, "mean_absolute_difference_in_changes_between_members_as_percent_of_their_mean_size": 11.3}, "RPBE against HSE06": {"on_each_member's_sign": {"agree": 1, "disagree": 0, "too_close_to_tell": 1}, "on_each_pair's_order": {"agree": 1, "disagree": 0}, "mean_difference": -0.04, "mean_absolute_difference_as_percent_of_the_mean_size": 9.4, "mean_absolute_difference_in_changes_between_members_as_percent_of_their_mean_size": 9.7}}}, {"quantity": "the reaction energy, in eV", "methods_and_checks": ["Plane-wave PAW DFT, with waves that fade out about a cutoff of 510 eV and end at 561, the one k-point (¼, ¼, ¼) and 0.01 eV of Gaussian smearing. A learned potential proposed each route, and r²SCAN and HSE06 each relaxed its ends and its elastic band, unless a member's note says otherwise. The other hybrids are single points on HSE06's path, and the other functionals on r²SCAN's. Each member has its own lowest route, so the partner atoms can differ, as well as what the series changes. A route has a start and an end. Each is this route's own local minimum, with the reactants or the products side by side, and their lowest form can lie well under it. In this stack r²SCAN has rVV10 and HSE06 has D3(BJ), and the others have no dispersion. Against 10 measured activation energies of H₂'s reaction with dangling bonds and of the H's loss, with zero-point terms, HSE06 was 0.35 eV off on average (16% of their size). That missed our marks, but beat predicting no change between like cases. The others' mean misses were: HISS 0.36 eV (17%), r²SCAN 0.39 eV (18%). At the Si and Ge of a channel, its barriers counted from H₂ in the gas were on average 0.33 eV too low (21%), and its energies to free an H atom 0.48 eV too high (18%). Some of the measured barriers count from H₂ dissolved in the oxide, which could move that first error by 0.1 eV (6%) either way. Those are all in Si, SiGe, SiC or SiO₂, and no other material's, passivant's or step's energy was checked."], "members": [{"member": "HF", "note": "The step is Hf–O + HF → Hf–F + H–O. The two paths differ in whether Hf65–O178 changes, so some of the functionals' spread may come from that.", "HSE06": -0.21, "HISS": -0.3, "r²SCAN": -0.35, "RPBE": -0.04}, {"member": "H₂O", "note": "The step is Hf–O + H₂O → Hf–OH + H–O. In HSE06 and r²SCAN the end lies under 0.03 eV below the top, and so is hardly a minimum. In r²SCAN another route's end, with the products placed otherwise, lies 0.78 eV under this one's, so the barrier from there is that much higher.", "HSE06": 1.01, "HISS": 1.02, "r²SCAN": 1.0, "RPBE": 0.97}], "agreement": {"margin": 0.05, "all methods": {"on_each_member's_sign": {"agree": 1, "disagree": 0, "too_close_to_tell": 1}, "on_each_pair's_order": {"agree": 1, "disagree": 0}}, "HISS against HSE06": {"on_each_member's_sign": {"agree": 2, "disagree": 0}, "on_each_pair's_order": {"agree": 1, "disagree": 0}, "mean_difference": -0.04, "mean_absolute_difference_as_percent_of_the_mean_size": 8.2, "mean_absolute_difference_in_changes_between_members_as_percent_of_their_mean_size": 8.2}, "r²SCAN against HSE06": {"on_each_member's_sign": {"agree": 2, "disagree": 0}, "on_each_pair's_order": {"agree": 1, "disagree": 0}, "mean_difference": -0.075, "mean_absolute_difference_as_percent_of_the_mean_size": 12.3, "mean_absolute_difference_in_changes_between_members_as_percent_of_their_mean_size": 10.7}, "RPBE against HSE06": {"on_each_member's_sign": {"agree": 1, "disagree": 0, "too_close_to_tell": 1}, "on_each_pair's_order": {"agree": 1, "disagree": 0}, "mean_difference": 0.065, "mean_absolute_difference_as_percent_of_the_mean_size": 17.2, "mean_absolute_difference_in_changes_between_members_as_percent_of_their_mean_size": 17.2}}}, {"quantity": "the top's height over the separated reactants, with the site neutral, any molecule in the gas and any carrier at the band edge of monolayer WSe₂, in eV", "methods_and_checks": ["Plane-wave PAW DFT, with waves that fade out about a cutoff of 510 eV and end at 561, the one k-point (¼, ¼, ¼) and 0.01 eV of Gaussian smearing. A learned potential proposed each route, and r²SCAN and HSE06 each relaxed its ends and its elastic band, unless a member's note says otherwise. The other hybrids are single points on HSE06's path, and the other functionals on r²SCAN's. Each member has its own lowest route, so the partner atoms can differ, as well as what the series changes. A route has a start and an end. Each is this route's own local minimum, with the reactants or the products side by side, and their lowest form can lie well under it. In this stack r²SCAN has rVV10 and HSE06 has D3(BJ), and the others have no dispersion. Against 10 measured activation energies of H₂'s reaction with dangling bonds and of the H's loss, with zero-point terms, HSE06 was 0.35 eV off on average (16% of their size). That missed our marks, but beat predicting no change between like cases. The others' mean misses were: HISS 0.36 eV (17%), r²SCAN 0.39 eV (18%). At the Si and Ge of a channel, its barriers counted from H₂ in the gas were on average 0.33 eV too low (21%), and its energies to free an H atom 0.48 eV too high (18%). Some of the measured barriers count from H₂ dissolved in the oxide, which could move that first error by 0.1 eV (6%) either way. Those are all in Si, SiGe, SiC or SiO₂, and no other material's, passivant's or step's energy was checked."], "members": [{"member": "HF", "note": "The step is Hf–O + HF → Hf–F + H–O. The two paths differ in whether Hf65–O178 changes, so some of the functionals' spread may come from that.", "HSE06": 0.41, "HISS": 0.69, "r²SCAN": 0.31, "RPBE": 1.16}, {"member": "H₂O", "note": "The step is Hf–O + H₂O → Hf–OH + H–O. In HSE06 and r²SCAN the end lies under 0.03 eV below the top, and so is hardly a minimum. In r²SCAN another route's end, with the products placed otherwise, lies 0.78 eV under this one's, so the barrier from there is that much higher.", "HSE06": 0.23, "HISS": 0.63, "r²SCAN": 0.2, "RPBE": 1.18}], "agreement": {"margin": 0.05, "all methods": {"on_each_member's_sign": {"agree": 2, "disagree": 0}, "on_each_pair's_order": {"agree": 0, "disagree": 0, "too_close_to_tell": 1}}, "HISS against HSE06": {"on_each_member's_sign": {"agree": 2, "disagree": 0}, "on_each_pair's_order": {"agree": 1, "disagree": 0}, "mean_difference": 0.34, "mean_absolute_difference_as_percent_of_the_mean_size": 106.2, "mean_absolute_difference_in_changes_between_members_as_percent_of_their_mean_size": 66.7}, "r²SCAN against HSE06": {"on_each_member's_sign": {"agree": 2, "disagree": 0}, "on_each_pair's_order": {"agree": 1, "disagree": 0}, "mean_difference": -0.065, "mean_absolute_difference_as_percent_of_the_mean_size": 20.3, "mean_absolute_difference_in_changes_between_members_as_percent_of_their_mean_size": 38.9}, "RPBE against HSE06": {"on_each_member's_sign": {"agree": 2, "disagree": 0}, "on_each_pair's_order": {"agree": 0, "disagree": 0, "too_close_to_tell": 1}, "mean_difference": 0.85, "mean_absolute_difference_as_percent_of_the_mean_size": 265.6, "mean_absolute_difference_in_changes_between_members_as_percent_of_their_mean_size": 111.1}}}]}